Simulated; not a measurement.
{"formula": "CsTl2ZnF5", "space_group": "I4/mcm", "property": "band gap", "method": {"name": "HSE06, without phonons or spin–orbit coupling, but for the values that name the coupling", "program": "dft"}, "notes": ["The change that spin–orbit coupling makes to the gap is from HSE06 made self-consistent with it.", "In our tests on five halides of Tl or Pb, HSE06's gap with the coupling was 0.4 to 1.0 eV narrower than the measured one.", "Coordinates of k are in the reciprocal axes of the conventional cell."], "values": {"band_gap_eV": 4.23, "gap_type": "indirect, but nearly direct", "valence_top_at": "Γ", "conduction_bottom_at": "zone-boundary point k = (0, 0, 1)", "least_direct_gap_eV": 4.26, "least_direct_gap_at": "zone-boundary point k = (0, 0, 1)", "band_gap_with_spin_orbit_eV": 4.13, "least_direct_gap_with_spin_orbit_eV": 4.16}, "structure": {"cell": {"a": 7.532, "c": 12.436}, "sites": [["Cs", "4a", 0, 0, 0.25], ["Tl", "8h", 0.1869, 0.6869, 0], ["Zn", "4b", 0, 0.5, 0.25], ["F", "4c", 0, 0, 0], ["F", "16l", 0.1412, 0.6412, 0.3434]], "relaxed_in": "r²SCAN", "starting_structure": "a calculated one from the Alexandria database"}, "ground_state": {"method": "r²SCAN", "program": "dft", "energy_above_hull_meV_per_atom": 43, "band_gap_eV": 3.45, "band_gap_with_spin_orbit_eV": 3.35, "magnetic_order": "none"}, "notes_on_the_results": {"on_the_method": {"known_error": "In our tests on ten ionic halides to which it gave 4 to 6 eV, HSE06 was 1.1 to 2.6 eV narrower than the measured band gap."}}, "run_times": {"this_property": ["HSE06 single point with band energies (18 atoms, 16 k-points, bands at 2 k-points): 17 s on 16 vCPUs (Intel Xeon).", "HSE06 single point (18 atoms, 16 k-points): 22 s on 16 vCPUs (Intel Xeon).", "HSE06+SOC single point (18 atoms, 16 k-points): 84 s on 16 vCPUs (Intel Xeon).", "Together these used 33 vCPU-minutes."]}}